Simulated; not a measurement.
{"formula": "YHBrCl", "space_group": "R3m", "property": "electric field gradients and quadrupole couplings", "method": {"name": "r²SCAN+rVV10", "program": "dft", "known_error": "In our tests on 74 crystals, 83 quadrupole couplings of various elements lay typically 10% from the measured ones, and within 25% four times in five, though small ones can be far off."}, "notes": ["The gradients are for atoms at rest. Vzz is the tensor's principal value of largest size. A coupling is the size of eQVzz/h, for the isotope's tabulated quadrupole moment Q (Stone, IAEA, INDC(NDS)-0833, 2021).", "Our tests had no ²H.", "The remaining notes are on the crystal's structure and ground state.", "The gap of a halide in r²SCAN+rVV10 is typically 25 to 35% too narrow, by our tests."], "values": {"sites": {"Y": {"Vzz_1e21_V_per_m2": 5.45, "asymmetry": 0.0}, "H": {"Vzz_1e21_V_per_m2": -0.53, "asymmetry": 0.0, "isotope": "2H", "quadrupole_coupling_size_MHz": 0.036, "highest_NQR_line_MHz": 0.027}, "Br": {"Vzz_1e21_V_per_m2": 4.91, "asymmetry": 0.0, "isotope": "79Br", "quadrupole_coupling_size_MHz": 36.6, "highest_NQR_line_MHz": 18.3}, "Cl": {"Vzz_1e21_V_per_m2": 0.45, "asymmetry": 0.0, "Vzz_axis": "along c", "isotope": "35Cl", "quadrupole_coupling_size_MHz": 0.887, "highest_NQR_line_MHz": 0.444}}}, "structure": {"cell": {"a": 3.773, "c": 20.257}, "sites": [["Y", "3a", 0, 0, 0], ["H", "3a", 0, 0, 0.3343], ["Br", "3a", 0, 0, 0.762], ["Cl", "3a", 0, 0, 0.5813]], "relaxed_in": "r²SCAN+rVV10", "starting_structure": "a calculated one from the Alexandria database"}, "ground_state": {"method": "r²SCAN+rVV10", "program": "dft", "energy_above_hull_meV_per_atom": 2, "magnetic_order": "none"}, "notes_on_the_results": {"notes": ["By Löwdin's projections, Cl's p orbital along the axis of Vzz holds 1.80 electrons, and the two across it 1.81 each on average. These counts move charge from anions to cations, so they compare only between sites with like neighbours, and to about 0.03 electron. In our tests an imbalance of under 0.2 electron followed the gradient poorly."]}, "run_times": {"this_property": ["r²SCAN+rVV10 single point with electric field gradients (4 atoms, 500 k-points): 16 s on 4 vCPUs (Intel Xeon).", "r²SCAN+rVV10 single point (4 atoms, 500 k-points): 5 s on 4 vCPUs (AMD EPYC).", "Together these used 84 vCPU-seconds."]}}